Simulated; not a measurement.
{"material": "amorphous SiO₂/largely crystalline HfO₂ with an oxide layer of 50% Gd and 50% Ti", "family": "dipole layers between amorphous silica and largely crystalline hafnia", "design": {"dopant": "Gd", "codopant": "Ti", "share": 50}, "added_cations_1e14_per_cm2": {"Gd": 3.63, "Ti": 3.63}, "method": "Learned potentials made this structure. NEP89 quenched the two films, and PET-MAD relaxed them, and then, with every mass set to 25 u, melted the middle of the stack at 5000 K, held it at 3200 K for 4.5 ps, cooled it to 1400 K in 9 ps and then to 100 K, and relaxed it. r²SCAN in VASP at 420 eV (PAW, Γ point, dipole correction) then relaxed it for up to 12 steps, towards 0.12 eV/Å. Atoms tagged 0 stayed where the potentials put them, and those tagged 2 moved as one body. A threshold shift is the vacuum step of a blank, which is the same stack with a layer of HfO₂, less this stack's. The learned potential is poor for open 4f shells, so it melted Y in place of Gd, and only the DFT relaxation tells the two apart. There Gd is trivalent, with its 4f electrons held in the core, so their levels are left out of the gap. Our DFT code has no PAW file of Eu, Gd or Yb with 4f in the core, so VASP calculated these cells. The undoped ones are our DFT code's.", "check_against_measurements": "This method missed its check: for six elements, differences between mean shifts were 0.32 V off, where 0.25 was allowed and predicting no change gives 0.44. That supports a large change's direction, and not its size. The other quantities are unchecked. Measured with Gd alone, in other stacks: about −0.35 V from a cap of unknown dose, though +0.11 V without the gate's silicon overlayer (Caraveo-Frescas et al., Applied Physics Letters, 2012). Measured with Ti alone, in other stacks: about +0.25 V for 1 nm of its oxide (Maeng et al., Applied Physics Letters 96, 082905, 2010).", "limits": "There is no silicon channel, gate metal or fixed charge, and the layer was put at the interface by hand. The potentials have no explicit long-range electrostatics. PET-MAD's energies favour large dipoles more than r²SCAN's do, so it probably exaggerates differences between layers. The slab's free faces can set its gap. The melt's height is fixed by an assumed volume for each oxide, which the added thickness mostly repeats.", "note": "This is one small glass. Its step scatters from glass to glass by 0.6 to 1.2 V, depending on the layer, so only the mean of many is a prediction. A state's shares are of its weight inside VASP's PAW spheres, and another division would give other shares.", "zero_of_the_shifts": "The blank only adds HfO₂ to HfO₂, which should shift nothing, yet its vacuum step lies 0.26 ± 0.05 V from that of the stack with no layer, for an unknown cause. So the zero of these shifts is unsure by about that much, and those from the blank were mostly more negative than the measured ones.", "threshold_shift_of_all_cells_V": {"mean": -0.309, "standard_error": 0.072, "cells": 126, "mean_from_the_stack_with_no_layer": -0.04}, "r2SCAN": {"vacuum_step_hafnia_less_silica_eV": -0.92, "slab_gap_eV": 2.94, "highest_filled_state_shares": {"O": 0.95, "Si": 0.0, "Hf": 0.05, "Ti": 0.0, "Gd": 0.0}, "lowest_empty_state_shares": {"O": 0.1, "Si": 0.0, "Hf": 0.01, "Ti": 0.89, "Gd": 0.01}, "threshold_shift_V": -0.688, "largest_force_left_eV_per_angstrom": 0.091, "dopants": {"Gd": {"effective_coordination_number": 5.49, "oxygen_bond_angstrom": 2.299, "share_of_its_oxygens_on_Si": 0.16, "share_of_its_oxygens_on_Hf": 0.68}, "Ti": {"effective_coordination_number": 4.64, "oxygen_bond_angstrom": 1.895, "share_of_its_oxygens_on_Si": 0.21, "share_of_its_oxygens_on_Hf": 0.43}}, "Si_O_Si_bridges": 45, "oxygens_on_one_Si": 6, "O_O_bonds": 0}, "structure_from_the_learned_potentials": {"cell_angstrom": [10.5, 10.5, 29.0], "elements": "O O O Si O Si O Si O O O Si Si O Si O Si O O Si O O O Si Si O O O Si Si O Si O Si O Si O Si O Si O O Si O Si O O O O Si O O O O O O O O O O Si O Si O Si O O O O O Si O Hf Hf O Hf O O O O O O Hf O Hf Hf O Hf O Hf O O O O O Hf Hf Hf O O Hf O Hf O O O O Hf Hf O O O Hf O O O Hf O O Hf O O O Hf O O O O O O Hf O Hf O O O Hf O O Hf O O Hf O Ti O O Ti O Ti O Gd O O O O O O O Gd Gd Ti O Gd O O", "tags": "1110100110100011111010010000001110010101011001001011010100111100100011102221121221221211112211121112121211212121221211222122212121112122121212211111111111111111111111", "positions_angstrom": [[2.6, 5.786, 9.954], [4.102, 2.023, 11.6], [4.65, 0.224, 9.867], [3.048, 6.274, 8.453], [3.707, 4.587, 12.047], [3.704, 4.766, 5.988], [3.866, 1.414, 7.498], [4.418, 0.396, 11.516], [10.13, 0.558, 12.713], [5.513, 8.206, 5.373], [4.378, 2.902, 14.075], [8.765, 9.824, 6.306], [5.03, 0.634, 8.315], [2.208, 0.648, 5.549], [10.391, 9.748, 11.847], [5.578, 0.211, 12.659], [5.732, 7.552, 8.95], [8.617, 7.039, 10.005], [8.833, 1.833, 9.729], [8.962, 6.721, 6.497], [2.871, 7.117, 12.25], [8.94, 5.704, 7.777], [10.147, 10.12, 5.462], [2.477, 8.621, 12.796], [7.987, 1.631, 8.293], [7.657, 6.452, 5.527], [0.04, 3.918, 8.934], [5.44, 9.821, 7.424], [5.764, 9.775, 5.817], [8.961, 4.293, 8.573], [3.271, 9.794, 11.948], [7.512, 5.958, 10.45], [0.63, 1.319, 8.822], [3.611, 1.467, 5.898], [2.461, 5.691, 5.385], [2.569, 5.663, 11.577], [8.666, 0.412, 7.496], [7.661, 4.482, 12.803], [1.766, 6.825, 7.632], [0.381, 10.208, 8.97], [6.324, 6.992, 7.571], [7.968, 4.526, 9.84], [0.264, 3.683, 12.373], [6.371, 1.542, 8.365], [6.106, 6.777, 5.965], [8.887, 9.169, 11.466], [8.414, 3.063, 7.643], [5.112, 5.533, 5.562], [0.843, 9.96, 10.506], [1.471, 6.856, 6.023], [6.791, 8.752, 9.529], [9.483, 9.358, 9.052], [4.819, 0.511, 5.222], [7.19, 2.126, 14.525], [8.879, 8.308, 6.902], [1.088, 5.103, 12.117], [3.632, 4.993, 7.608], [3.628, 3.132, 5.576], [0.838, 8.688, 12.655], [9.113, 3.853, 12.412], [8.401, 8.64, 10.003], [5.999, 6.363, 10.035], [1.202, 9.896, 5.968], [1.726, 8.403, 5.488], [4.57, 3.293, 12.497], [1.096, 9.805, 7.572], [4.09, 7.516, 8.652], [7.354, 10.024, 5.489], [6.218, 3.673, 12.53], [0.56, 2.674, 11.147], [10.407, 2.44, 9.699], [10.402, 6.494, 5.755], [4.186, 9.35, 23.344], [9.442, 9.346, 23.357], [5.332, 0.598, 23.779], [3.019, 9.275, 19.577], [4.193, 4.199, 19.77], [0.406, 2.346, 21.96], [4.678, 1.859, 18.759], [5.658, 5.849, 21.96], [5.328, 4.1, 23.774], [9.588, 7.528, 19.926], [4.182, 5.847, 23.344], [8.188, 2.346, 21.774], [2.99, 2.457, 19.629], [1.523, 0.598, 22.242], [9.826, 5.851, 18.014], [8.55, 9.343, 19.645], [1.692, 4.11, 20.138], [8.456, 5.783, 19.613], [0.409, 9.347, 21.961], [8.184, 5.849, 21.773], [9.582, 0.561, 19.658], [7.127, 6.002, 18.072], [4.314, 3.752, 16.475], [1.518, 7.596, 22.238], [5.795, 7.722, 18.445], [0.592, 4.176, 18.298], [4.304, 7.556, 19.883], [2.892, 0.602, 23.717], [5.96, 0.575, 17.988], [0.085, 7.592, 23.772], [3.188, 5.884, 19.654], [5.328, 7.598, 23.775], [1.76, 7.639, 20.051], [6.98, 0.489, 20.103], [8.146, 0.598, 23.735], [1.442, 9.378, 15.837], [4.183, 2.347, 23.346], [2.008, 2.72, 17.91], [2.931, 5.844, 21.755], [6.414, 7.682, 16.341], [1.52, 4.096, 22.239], [2.937, 9.358, 21.757], [7.331, 2.084, 18.04], [5.663, 9.35, 21.965], [8.404, 2.113, 19.727], [7.54, 9.982, 14.866], [2.889, 4.099, 23.713], [9.44, 2.343, 23.356], [0.403, 5.844, 21.956], [7.038, 7.638, 20.059], [8.143, 7.598, 23.73], [6.774, 4.098, 22.256], [0.085, 4.094, 23.774], [7.102, 4.125, 20.145], [2.936, 2.345, 21.756], [6.868, 4.113, 16.5], [2.889, 7.6, 23.707], [5.374, 0.698, 16.043], [8.406, 8.743, 16.216], [7.241, 9.387, 17.965], [9.438, 5.844, 23.355], [0.782, 7.453, 16.218], [8.142, 4.097, 23.73], [8.192, 9.355, 21.774], [0.519, 7.502, 18.336], [0.09, 0.595, 23.777], [1.868, 5.794, 18.124], [6.778, 0.599, 22.259], [2.235, 0.587, 20.063], [5.662, 2.348, 21.966], [6.773, 7.599, 22.257], [1.952, 9.108, 17.842], [6.212, 0.56, 14.427], [9.999, 9.68, 15.344], [7.673, 4.729, 14.39], [7.095, 6.011, 16.022], [5.402, 5.586, 14.988], [3.932, 5.472, 16.098], [9.621, 8.912, 17.847], [5.827, 3.865, 18.399], [0.658, 3.144, 13.835], [2.382, 5.177, 15.238], [8.688, 6.833, 15.547], [4.678, 9.526, 18.436], [2.715, 8.805, 14.394], [9.516, 3.826, 19.489], [4.478, 6.174, 17.773], [9.83, 1.271, 14.6], [2.284, 2.851, 15.619], [6.057, 3.597, 14.985], [7.528, 5.888, 12.052], [0.177, 5.631, 15.276], [1.387, 0.893, 15.484], [0.207, 3.783, 16.355]]}, "structure_after_r2SCAN": {"cell_angstrom": [10.5, 10.5, 29.0], "elements": "O O O Si O Si O Si O O O Si Si O Si O Si O O Si O O O Si Si O O O Si Si O Si O Si O Si O Si O Si O O Si O Si O O O O Si O O O O O O O O O O Si O Si O Si O O O O O Si O Hf Hf O Hf O O O O O O Hf O Hf Hf O Hf O Hf O O O O O Hf Hf Hf O O Hf O Hf O O O O Hf Hf O O O Hf O O O Hf O O Hf O O O Hf O O O O O O Hf O Hf O O O Hf O O Hf O O Hf O Ti O O Ti O Ti O Gd O O O O O O O Gd Gd Ti O Gd O O", "tags": "1110100110100011111010010000001110010101011001001011010100111100100011102221121221221211112211121112121211212121221211222122212121112122121212211111111111111111111111", "positions_angstrom": [[2.619, 5.713, 9.919], [4.127, 1.874, 11.526], [4.657, 0.117, 9.818], [3.048, 6.274, 8.453], [3.787, 4.453, 11.964], [3.704, 4.766, 5.988], [3.866, 1.414, 7.498], [4.437, 0.25, 11.458], [10.214, 0.493, 12.789], [5.513, 8.206, 5.373], [4.465, 2.699, 13.956], [8.765, 9.824, 6.306], [5.03, 0.634, 8.315], [2.208, 0.648, 5.549], [10.436, 9.726, 11.855], [5.619, 0.016, 12.561], [5.732, 7.555, 8.952], [8.603, 7.026, 10.076], [8.835, 1.831, 9.728], [8.962, 6.721, 6.497], [2.92, 6.982, 12.197], [8.94, 5.704, 7.777], [10.147, 10.12, 5.462], [2.514, 8.478, 12.725], [7.987, 1.631, 8.293], [7.657, 6.452, 5.527], [0.04, 3.918, 8.934], [5.44, 9.821, 7.424], [5.764, 9.775, 5.817], [8.961, 4.293, 8.573], [3.286, 9.663, 11.882], [7.486, 5.94, 10.468], [0.585, 1.308, 8.735], [3.611, 1.467, 5.898], [2.461, 5.691, 5.385], [2.63, 5.533, 11.529], [8.666, 0.412, 7.496], [7.709, 4.295, 12.668], [1.766, 6.825, 7.632], [0.367, 10.2, 8.959], [6.324, 6.992, 7.571], [7.939, 4.526, 9.813], [0.313, 3.564, 12.295], [6.371, 1.542, 8.365], [6.106, 6.777, 5.965], [8.917, 9.178, 11.476], [8.414, 3.063, 7.643], [5.112, 5.533, 5.562], [0.842, 10.002, 10.495], [1.471, 6.856, 6.023], [6.802, 8.74, 9.534], [9.484, 9.329, 9.053], [4.819, 0.511, 5.222], [7.297, 1.786, 14.399], [8.879, 8.308, 6.902], [1.169, 4.964, 12.067], [3.632, 4.993, 7.608], [3.628, 3.132, 5.576], [0.884, 8.599, 12.572], [9.18, 3.782, 12.206], [8.407, 8.631, 10.027], [5.985, 6.363, 10.039], [1.202, 9.896, 5.968], [1.726, 8.403, 5.488], [4.637, 3.142, 12.392], [1.096, 9.805, 7.572], [4.09, 7.516, 8.652], [7.354, 10.024, 5.489], [6.293, 3.452, 12.39], [0.648, 2.552, 11.084], [10.419, 2.417, 9.661], [10.402, 6.494, 5.755], [4.454, 8.904, 23.198], [9.71, 8.899, 23.21], [5.6, 0.15, 23.632], [3.228, 8.838, 19.444], [4.394, 3.766, 19.676], [0.674, 1.898, 21.813], [4.927, 1.435, 18.674], [5.926, 5.402, 21.812], [5.596, 3.653, 23.627], [9.823, 7.056, 19.762], [4.45, 5.4, 23.197], [8.456, 1.899, 21.627], [3.232, 2.018, 19.508], [1.791, 0.15, 22.095], [10.084, 5.378, 17.819], [8.775, 8.907, 19.51], [1.911, 3.658, 20.002], [8.713, 5.332, 19.465], [0.677, 8.9, 21.814], [8.451, 5.402, 21.626], [9.803, 0.123, 19.478], [7.382, 5.628, 17.967], [4.543, 3.368, 16.362], [1.786, 7.149, 22.091], [6.013, 7.315, 18.365], [0.836, 3.716, 18.188], [4.522, 7.135, 19.764], [3.16, 0.155, 23.57], [6.158, 0.161, 17.847], [0.353, 7.145, 23.625], [3.414, 5.457, 19.523], [5.596, 7.151, 23.628], [1.992, 7.188, 19.904], [7.231, 0.067, 19.972], [8.414, 0.151, 23.588], [1.511, 9.039, 15.773], [4.451, 1.9, 23.199], [2.305, 2.338, 17.777], [3.199, 5.397, 21.608], [6.552, 7.301, 16.27], [1.787, 3.648, 22.092], [3.205, 8.911, 21.61], [7.559, 1.635, 17.886], [5.931, 8.903, 21.818], [8.631, 1.668, 19.583], [7.592, 9.573, 14.783], [3.156, 3.652, 23.566], [9.708, 1.896, 23.209], [0.671, 5.398, 21.809], [7.275, 7.24, 19.944], [8.411, 7.151, 23.583], [7.042, 3.651, 22.109], [0.353, 3.647, 23.627], [7.368, 3.69, 20.016], [3.204, 1.898, 21.609], [7.088, 3.746, 16.374], [3.157, 7.152, 23.56], [5.477, 0.412, 15.938], [8.552, 8.375, 16.107], [7.443, 8.996, 17.853], [9.705, 5.397, 23.208], [0.932, 7.088, 16.073], [8.41, 3.65, 23.583], [8.46, 8.908, 21.627], [0.741, 7.063, 18.179], [0.357, 0.148, 23.63], [2.103, 5.352, 17.974], [7.046, 0.152, 22.112], [2.467, 0.15, 19.93], [5.93, 1.901, 21.819], [7.041, 7.152, 22.11], [2.128, 8.691, 17.732], [6.327, 0.211, 14.323], [10.077, 9.431, 15.325], [7.788, 4.401, 14.268], [7.25, 5.643, 15.906], [5.53, 5.231, 14.904], [4.082, 5.099, 16.054], [9.802, 8.437, 17.722], [6.044, 3.453, 18.289], [0.651, 3.063, 13.785], [2.513, 4.781, 15.229], [8.837, 6.487, 15.437], [4.898, 9.116, 18.338], [2.795, 8.6, 14.318], [9.748, 3.384, 19.351], [4.729, 5.721, 17.73], [9.938, 1.136, 14.75], [2.535, 2.445, 15.497], [6.181, 3.257, 14.879], [7.474, 5.763, 12.065], [0.261, 5.145, 15.264], [1.535, 0.539, 15.416], [0.337, 3.186, 16.303]]}, "run_times": ["melt and quench of 2 cells with the learned potential PET-MAD, 64 runs (166 atoms): 3,699 to 5,642 s each on 4 vCPUs (AMD EPYC).", "r²SCAN relaxation in VASP, 128 runs (166 atoms): 1,316 to 18,866 s each on 16 vCPUs (AMD EPYC, Intel Xeon).", "HSE06 single point in VASP, 4 runs (166 atoms): 1,279 to 2,992 s each on 16 vCPUs (AMD EPYC, Intel Xeon)."]}